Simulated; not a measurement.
{"formula": "Ti3SnB", "space_group": "P6_3/mmc", "property": "Mössbauer parameters", "of": {"nucleus": "119Sn"}, "method": {"name": "r²SCAN", "program": "dft", "known_error": "In our tests its isomer shifts missed 27 measured ones by 0.12 mm/s on average, and its splittings were typically a quarter off, and too large for tin(II)."}, "notes": ["The parameters are for atoms at rest. Velocities are for the γ ray of 23.87 keV. The splitting has the sign of eQVzz, for the excited level's tabulated quadrupole moment Q of −132 mb (Stone, IAEA, INDC(NDS)-0833, 2021).", "The isomer shift is against CaSnO₃ or SnO₂, from the density at the nucleus by a straight line that is fitted to the measured shifts of 27 sites. How well it ranks similar crystals hasn't been tested.", "Spin–orbit coupling is left out, which can move the gradients at and beside Sn. In our tests it moved some heavy elements' by next to nothing, and Bi's in Bi₂Se₃ by over half."], "values": {"sites": {"Sn": {"isomer_shift_mm_per_s": 1.52, "quadrupole_splitting_mm_per_s": 0.24, "Vzz_1e21_V_per_m2": -2.88, "asymmetry": 0, "Vzz_axis": "along c"}}}, "structure": {"cell": {"a": 6.036, "c": 4.931}, "sites": [["Ti", "6h", 0.8294, 0.6588, 0.25], ["Sn", "2c", "1/3", "2/3", 0.25], ["B", "2a", 0, 0, 0]], "relaxed_in": "r²SCAN", "starting_structure": "a calculated one from the Alexandria database"}, "ground_state": {"method": "r²SCAN", "program": "dft", "energy_above_hull_meV_per_atom": 39, "magnetic_order": "none"}, "notes_on_the_results": {"notes": ["By Löwdin's projections, Sn's valence shell holds 1.37 s and 3.33 p electrons, of which the p orbital along the axis of Vzz holds 1.14 electrons, and the two across it 1.09 each on average. These counts move charge from anions to cations, so they compare only between sites with like neighbours, and to about 0.03 electron. In our tests an imbalance of under 0.2 electron followed the gradient poorly. In a few test crystals an s electron was worth about +3.6 mm/s of shift, and a p electron −0.4."]}, "run_times": {"this_property": ["r²SCAN single point with electric field gradients (10 atoms, 3,332 k-points): 13 s on 16 vCPUs (AMD EPYC).", "r²SCAN single point with electric field gradients (10 atoms, 1,573 k-points): 11 s on 4 vCPUs (AMD EPYC).", "r²SCAN single point (10 atoms, 640 k-points): 16 s on 4 vCPUs (AMD EPYC).", "Together these used 5.3 vCPU-minutes."]}}